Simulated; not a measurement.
{"formula": "Ti8CN2", "space_group": "C2/m", "property": "Bader charges", "method": {"name": "r²SCAN, with Bader's analysis of the density", "program": "our DFT code", "known_error": "In our tests on over 100 crystals, our DFT code's and VASP's mean charges of an element differed by 0.01 e in the median, and by about 0.3 e at most, in perchlorates, where our DFT code's match a calculation with all the electrons."}, "notes": ["Sites are numbered by element in the order of the structure's list, and are given only where an element's atoms differ by 0.05 e or more.", "A Bader charge is not an oxidation state: in a salt it's usually smaller, and in an alloy it also counts how the atoms share the space.", "Our own script averages the atoms' charges, and gives any maximum of the density on a bond between two like atoms of a non-metal or metalloid to those atoms.", "Electrons between the atoms, as in an electride, count as an atom's unless the density has a maximum there."], "caution": "The crystal's structure or ground state is in some doubt; see the notes after the results.", "structure": {"cell": {"a": 10.303, "b": 5.997, "c": 5.111, "beta": 108.33}, "sites": [["Ti", "4i", 0.1271, 0, 0.7525], ["Ti", "4i", 0.3782, 0, 0.2693], ["Ti", "8j", 0.1292, 0.2414, 0.2543], ["C", "2a", 0, 0, 0], ["N", "4i", 0.2538, 0, 0.511]], "relaxed_in": "r²SCAN", "starting_structure": "a calculated one from the Alexandria database"}, "values": {"mean_charges_e": {"Ti": 0.81, "C": -2.45, "N": -2.0}, "charges_of_unlike_sites_e": {"Ti1": 0.75, "Ti2": 0.26, "Ti3": 1.11}, "mean_basin_volumes_Å3": {"Ti": 14.0, "C": 14.7, "N": 11.7}}, "ground_state": {"method": "r²SCAN", "program": "our DFT code", "energy_above_hull_meV_per_atom": 100, "magnetic_order": "antiferromagnetic", "kind_of_order_is_decided_in_this_method": false}, "notes_on_the_results": {"notes": ["The remaining notes are on the crystal's structure and ground state.", "The magnetic order is undecided, since the lowest states are too close to rank with confidence. Only some starts reach its moments, and DFT often gives such a metal moments that the real one lacks, so this one's may not be real."]}, "run_times": {"this_property": ["Our DFT code, r²SCAN single point with Bader charges (22 atoms, 375 k-points, spin-polarised): 2.9 min on 16 vCPUs (AMD EPYC)."]}}